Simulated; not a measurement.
{"formula": "Ba3In2Al2", "space_group": "C2/m", "property": "relaxed structure and formation energy", "method": {"name": "r²SCAN", "program": "dft", "known_error": "On alloys and other crystals with few anions or none in our tests, it missed measured formation enthalpies by 0.05 eV per atom and volumes by 1.5% on average. Its competing phases and elements may have used any of our builds. Put on one zero, their energies agreed within 0.13 meV per atom in nine of ten, but about one magnetic run in fifty ended in another state."}, "notes": ["A learned potential took the relaxation's first steps, and DFT finished it. No distortion of lower symmetry was looked for, except any that an order of spins or orbitals brings, so the crystal may be unstable against one.", "The hull is built from a list of measured and predicted phases of these elements, in the same method. Most of those were relaxed by a learned potential and then loosely by DFT, which in a few left the potential's cell as it was.", "The states at the Fermi level are averaged over about 0.1 eV.", "A label such as Ba1 counts that element's sites, in the structure's order.", "The formation energy is relative to bcc Ba, tetragonal In and fcc Al.", "Our list of phases has no other structure of this formula, so none was compared."], "values": {"formation_energy_eV_per_atom": -0.415, "energy_above_hull_meV_per_atom": 43, "cohesive_energy_eV_per_atom": 3.0, "band_gap_eV": 0.0, "states_at_fermi_level_per_eV_per_atom": 0.53, "unenhanced_sommerfeld_coefficient_mJ_per_K2_per_mol_of_atoms": 1.25, "density_g_per_cm3": 4.5, "volume_Å3_per_atom": 36.69, "magnetic_order": "none", "dimensions_of_bonding": 3, "is_polar": false, "nearest_neighbours_Å": {"Al–Al": 2.64, "In–Al": 2.84, "Ba–Al": 3.57}, "neighbours": {"Ba1": "6 Al (2 at 3.73 and 4 at 3.76 Å), 4 In at 3.83 Å and 6 Ba (4 at 4.57 and 2 at 4.58 Å)", "Ba2": "3 Al (2 at 3.57 and 1 at 3.58 Å), 5 In (2 at 3.65, 2 at 3.66 and 1 at 3.79 Å) and 7 Ba at 4.27 to 4.64 Å", "In": "1 Al at 2.84 Å, 1 In at 3.31 Å and 7 Ba at 3.65 to 3.83 Å", "Al": "2 Al at 2.64 Å, 1 In at 2.84 Å and 6 Ba at 3.57 to 3.76 Å"}, "lowest_mixture_of_other_formulas": [{"formula": "BaIn", "space_group": "Cmcm", "share_of_atoms": 0.543, "formation_energy_eV_per_atom": -0.579, "structure_is_from": "the Materials Project"}, {"formula": "Ba21Al40", "space_group": "P31m", "share_of_atoms": 0.436, "formation_energy_eV_per_atom": -0.298, "structure_is_from": "the Materials Project"}, {"formula": "BaIn2", "space_group": "Imma", "share_of_atoms": 0.021, "formation_energy_eV_per_atom": -0.655, "structure_is_from": "the Materials Project"}], "energy_above_that_mixture_meV_per_atom": 43}, "structure": {"cell": {"a": 13.241, "b": 4.582, "c": 9.444, "beta": 116.29}, "sites": [["Ba", "2a", 0, 0, 0], ["Ba", "4i", 0.1945, 0, 0.6432], ["In", "4i", 0.4882, 0, 0.6674], ["Al", "4i", 0.2989, 0, 0.0635]], "relaxed_in": "r²SCAN", "before_relaxation": {"source": "a calculated one from the Alexandria database", "space_group": "C2/m", "cell": {"a": 13.27, "b": 4.573, "c": 9.495, "beta": 116.24}, "sites": [["Ba", "2a", 0, 0, 0], ["Ba", "4i", 0.1964, 0, 0.6464], ["In", "4i", 0.4868, 0, 0.6666], ["Al", "4i", 0.2992, 0, 0.0633]]}}, "notes_on_the_results": {"notes": ["No moments survive from a start with parallel spins."]}, "run_times": {"relaxation_and_ground_state": ["The learned potential PET-MAD, first guess at the structure, which DFT may not use (7 atoms): 12 s on 4 vCPUs (Intel Xeon).", "r²SCAN single point, 3 runs (7 atoms): from 10 s (120 k-points, light settings) to 26 s (36 k-points, spin-polarised) on 4 vCPUs (AMD EPYC), summing to 56 s.", "r²SCAN relaxation, 2 runs (7 atoms): 12 s (180 k-points, 7 steps) and 28 s (432 k-points, 5 steps) on 16 vCPUs (AMD EPYC).", "r²SCAN single point with band energies (7 atoms, 200 k-points, bands at 239 k-points): 10 s on 16 vCPUs (AMD EPYC).", "Together these used 18 vCPU-minutes."]}}